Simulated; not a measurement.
{"reaction": "Zr(OH)(OMe)3 → Zr(OMe)3 + OH", "what": "Loss of OH from hydroxotrimethoxozirconium as a radical, in the gas", "ligands": {"OH": "hydroxo", "OMe": "methoxo"}, "about": "Each species is calculated as one uncharged molecule in vacuum, in its lowest form found, whatever its form in a real solid, liquid or vapour. Molecules are chosen to fill series, and some have never been made.", "series": ["Loss of OH from M(OH)(OMe)3 as a radical, in the gas", "Loss of X from Zr(OMe)3X as a radical, in the gas", "Loss of OH from Zr(OH)Z3 as a radical, in the gas"], "method": {"program": "The DFT code, in Gaussian basis sets, with all electrons and scalar relativity (X2C).", "structures": "Shapes, conformers and spins were searched with the learned potential OrbMol-v2. The lowest few of each spin were then relaxed in PBE0-D3(BJ), which also gave the harmonic vibrations. That used x2c-TZVPPall on C and H, and the energies' basis on other atoms.", "energies": "Single points on those structures, each with a search for lower electronic states, in x2c-TZVPPall (quadruple zeta from K on) with added diffuse functions, and with no counterpoise correction. Open shells are unrestricted, and so is a singlet where that lowers it. Each species has the spin that is lowest in ωB97M-V, which is the main method. ωB97M(2) is a double hybrid. Its second-order term can fail badly for a partly filled d shell, above all in the first row.", "CCSD(T)": "On restricted Hartree–Fock orbitals, in x2c-TZVPPall, plus MP2's change on going to x2c-QZVPPall with added diffuse functions. Hf to Hg instead have cc-pwCVTZ-PP and cc-pwCVQZ-PP, with core potentials. The valence is correlated, with any shells just under it, and the rest is frozen. It isn't extrapolated to a complete basis.", "thermal_terms": "An ideal gas at 1 bar, of rigid rotors with PBE0-D3(BJ)'s unscaled harmonic vibrations. The entropy of modes under about 100 cm⁻¹ is damped by Grimme's formula. Only one conformer counts, so entropies and free energies of floppy molecules are rough. All the methods share these terms, and the spin–orbit shift.", "charges_and_bond_orders": "Intrinsic charges and spin populations come from the DFT code's own form of intrinsic atomic orbitals, and bond orders are Wiberg–Mayer indices in similar orbitals.", "spin_orbit_coupling": "Its shift is that of self-consistent two-component PBE0, in a triple-zeta basis with spin–orbit core potentials on heavy atoms. A light degenerate radical has its first-order lowering instead, and a free F, Cl or Br atom has its hydride's shift plus that lowering (an atom's from the DFT code's built-in PBE atom)."}, "check_against_measurements": "This reaction counts as unchecked, as the check had too few cases like it. On 30 measured transition metals' bond enthalpies (nearly all to F, Cl or methyl, and none of them to Zr or Hf), ωB97M-V is off by a mean of 18 kJ/mol (4.8%), and passes the marks that were set beforehand.", "check_of_the_search": "Of 139 random reactions that were searched again, with 2.5 times the effort and other random starts, 0 of 263 species and 2 of 32 saddles came out over 4 kJ/mol lower. The largest fall in a barrier was 41 kJ/mol (13%). The reaction enthalpies moved by a mean of 0.1 kJ/mol (0.04%). That leaves out 1 whose repeat hadn't ended.", "products_less_reactants": {"enthalpy_at_298_K_kJ_per_mol": {"ωB97M-V": 519.5, "PBE0-D3(BJ)": 502.3, "r²SCAN-D4": 502.5, "ωB97M(2)": 517.1, "CCSD(T)": 516.6}, "agreement": "The 5 values agree on its sign. They span 17 kJ/mol, or 3% of ωB97M-V's.", "its_parts_kJ_per_mol": {"ωB97M-V electronic energy": 527.4, "spin–orbit shift": -0.9, "PBE0-D3(BJ) zero-point energy": -8.2, "heating to 298 K": 1.3}, "PBE0-D3(BJ)_entropy_at_298_K_J_per_mol_K": 136, "ωB97M-V_Gibbs_energy_at_1_bar_kJ_per_mol": {"298 K": 479, "500 K": 449, "700 K": 418}, "D3(BJ)_dispersion's_part_of_PBE0's_value_kJ_per_mol": 4.7}, "the_broken_bond_in_PBE0-D3(BJ)": {"ligand": "OH", "distances_Å": {"Zr–O": 1.933}, "bond_order": 0.95, "relaxed_force_constant_N_per_m": 285, "ligand's_intrinsic_charge_e": -0.44, "ligand's_Bader_charge_e": -0.69, "electronic_energy_to_part_the_unrelaxed_fragments_kJ_per_mol": 541, "their_relaxation_afterwards_kJ_per_mol": {"the rest": -30, "the ligand": -1}}, "ceilings_on_the_rate": {"method": "A rough ceiling, as no path was searched: the equilibrium constant, times the rate at which the two products would rejoin if every collision of hard spheres 5 Å across did so, and at most kT/h. A barrier to rejoining, a change of spin or the need to line up makes the real rate lower, perhaps by powers of ten. It's the forward rate alone, in the high-pressure limit, so a small molecule at a reactor's pressure can be far slower, and a surface far faster. The rates aren't checked against measurements, and an error of 10 kJ/mol changes one 8-fold at 300 °C. The methods share their entropies, whose error can be tenfold too, and isn't in the spread.", "200 °C": {"log10_of_the_rate_per_s": {"ωB97M-V": -40.0, "PBE0-D3(BJ)": -38.1, "r²SCAN-D4": -38.1, "ωB97M(2)": -39.7, "CCSD(T)": -39.7}, "spread_across_methods_in_powers_of_ten": 1.9, "in_ωB97M-V": {"set_by": "the products' parting", "ΔH_kJ_per_mol": 518, "log10_of_the_prefactor_of_exp(−ΔH/RT)_per_s": 17.2}}, "300 °C": {"log10_of_the_rate_per_s": {"ωB97M-V": -29.9, "PBE0-D3(BJ)": -28.4, "r²SCAN-D4": -28.4, "ωB97M(2)": -29.7, "CCSD(T)": -29.7}, "spread_across_methods_in_powers_of_ten": 1.6, "in_ωB97M-V": {"set_by": "the products' parting", "ΔH_kJ_per_mol": 517, "log10_of_the_prefactor_of_exp(−ΔH/RT)_per_s": 17.2}}, "400 °C": {"log10_of_the_rate_per_s": {"ωB97M-V": -22.9, "PBE0-D3(BJ)": -21.5, "r²SCAN-D4": -21.5, "ωB97M(2)": -22.7, "CCSD(T)": -22.6}, "spread_across_methods_in_powers_of_ten": 1.3, "in_ωB97M-V": {"set_by": "the products' parting", "ΔH_kJ_per_mol": 516, "log10_of_the_prefactor_of_exp(−ΔH/RT)_per_s": 17.2}}}, "species": [{"species": "Zr(OH)(OMe)3", "name": "hydroxotrimethoxozirconium", "formula": "C3H10O4Zr", "spin": "singlet", "starts_relaxed": {"by the learned potential": 32, "by DFT, until clearly higher": 1}, "in_PBE0-D3(BJ)": {"bonds_to_the_centre": [{"ligand": "OH", "count": 1, "distances_Å": {"Zr–O": 1.933}, "bond_order": 0.95, "relaxed_force_constant_N_per_m": 285, "ligand's_intrinsic_charge_e": -0.44}, {"ligand": "OMe", "count": 3, "distances_Å": {"Zr–O": 1.922}, "bond_order": 0.96, "relaxed_force_constant_N_per_m": 379, "ligand's_intrinsic_charge_e": -0.4}], "angles_degrees": {"O–Zr–O": [109, 110]}, "centre's_charge_e": {"intrinsic": 1.63, "Bader": 2.67}, "dipole_moment_D": 0.17, "highest_filled_level_eV": -7.56, "orbital_gap_eV": 7.26, "zero_point_energy_kJ_per_mol": 355.4, "entropy_at_298_K_J_per_mol_K": 518, "strongest_harmonic_infrared_bands_[cm⁻¹,km/mol]": [[523, 290], [681, 234], [1214, 1438], [3003, 367], [3069, 238]], "atoms_Å": "Zr 0.000 0.000 0.000; O -0.600 0.401 -1.793; H -0.976 0.635 -2.633; C -1.207 -2.929 0.950; O -0.699 -1.703 0.552; H -1.885 -2.811 1.802; H -1.764 -3.402 0.134; H -0.400 -3.607 1.248; C 3.306 -0.100 0.062; O 1.922 -0.058 0.039; H 3.659 -1.041 0.498; H 3.711 0.725 0.658; H 3.714 -0.020 -0.951; C -1.051 2.319 2.110; O -0.618 1.355 1.215; H -1.636 3.090 1.597; H -1.682 1.875 2.887; H -0.201 2.806 2.600"}}, {"species": "Zr(OMe)3", "name": "trimethoxozirconium", "formula": "C3H9O3Zr", "spin": "doublet", "⟨S²⟩_in_ωB97M-V": 0.751, "starts_relaxed": {"by the learned potential": 32, "by DFT, until clearly higher": 1}, "in_PBE0-D3(BJ)": {"bonds_to_the_centre": [{"ligand": "OMe", "count": 3, "distances_Å": {"Zr–O": 1.922}, "bond_order": 0.99, "relaxed_force_constant_N_per_m": 376, "ligand's_intrinsic_charge_e": -0.39}], "angles_degrees": {"O–Zr–O": [120]}, "centre's_charge_e": {"intrinsic": 1.18, "Bader": 2.04}, "centre's_intrinsic_spin_population": 1.05, "dipole_moment_D": 0.02, "highest_filled_level_eV": -4.37, "orbital_gap_eV": 3.2, "zero_point_energy_kJ_per_mol": 324.6, "entropy_at_298_K_J_per_mol_K": 470, "strongest_harmonic_infrared_bands_[cm⁻¹,km/mol]": [[526, 232], [1181, 38], [1207, 1422], [3007, 354], [3076, 207]], "atoms_Å": "Zr 0.000 0.000 0.000; C -3.122 -0.926 0.592; O -1.811 -0.550 0.332; H -3.511 -0.404 1.472; H -3.182 -2.003 0.779; H -3.768 -0.691 -0.260; C 1.461 -0.836 -2.849; O 0.862 -0.477 -1.650; H 1.580 0.039 -3.496; H 0.855 -1.576 -3.383; H 2.452 -1.267 -2.674; C 1.647 1.797 2.238; O 0.945 1.039 1.312; H 1.871 1.204 3.130; H 1.061 2.669 2.547; H 2.593 2.152 1.817"}}, {"species": "OH", "name": "hydroxyl radical", "formula": "HO", "smiles": "[OH]", "spin": "doublet", "⟨S²⟩_in_ωB97M-V": 0.753}], "run_times": ["search over shapes, conformers and spins, with the learned potential OrbMol-v2, 3 runs (2 to 18 atoms): 14 to 118 s each on 4 vCPUs (AMD EPYC, Intel Xeon).", "PBE0-D3(BJ) relaxations and vibrations, in the DFT code, 2 runs (16 to 18 atoms): 187 to 295 s each on 8 vCPUs (AMD EPYC).", "single points in four functionals, with PBE0's charges and bond orders, in the DFT code, 2 runs (16 to 18 atoms): 103 to 196 s each on 8 vCPUs (AMD EPYC).", "PBE0-D3(BJ) relaxations and vibrations, in the DFT code (2 atoms): 5 s on 4 vCPUs (AMD EPYC).", "single points in four functionals, with PBE0's charges and bond orders, in the DFT code (2 atoms): 8 s on 4 vCPUs (AMD EPYC).", "PBE0 single points without and with spin–orbit coupling, in the DFT code (18 atoms): 14 s on 8 vCPUs (AMD EPYC).", "CCSD(T) in a triple-zeta basis, and MP2 in a quadruple-zeta one, in the DFT code (18 atoms): 526 s on 16 vCPUs (AMD EPYC).", "PBE0 single points without and with spin–orbit coupling, in the DFT code, 2 runs (2 to 16 atoms): 4 to 193 s each on 4 vCPUs (AMD EPYC).", "CCSD(T) in a triple-zeta basis, and MP2 in a quadruple-zeta one, in the DFT code, in which at least one calculation stopped for want of memory (16 atoms): 143 s on 16 vCPUs (AMD EPYC).", "CCSD(T) in a triple-zeta basis, and MP2 in a quadruple-zeta one, in the DFT code (16 atoms): 980 s on 32 vCPUs (AMD EPYC).", "CCSD(T) in a triple-zeta basis, and MP2 in a quadruple-zeta one, in the DFT code (2 atoms): 3 s on 4 vCPUs (AMD EPYC).", "PBE0-D3(BJ) single points of the two unrelaxed fragments, in the DFT code (16 atoms): 15 s on 4 vCPUs (AMD EPYC)."]}